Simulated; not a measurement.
{"formula": "Hg2SO4", "space_group": "P2/c", "property": "relaxed structure and ground state", "method": {"name": "r²SCAN", "program": "ABINIT 10.8.3", "in_general": "The crystal is relaxed with density functional theory in ABINIT, a plane-wave PAW code, using r²SCAN, a meta-GGA functional, with spin. DFT starts from a learned potential's guess (PET-MAD or PET-OMat) where that lies near the starting structure, and from the starting structure too where the guess goes far. A few collinear magnetic orders are tried wherever a moment survives, and the relaxation keeps the starting symmetry unless such an order lowers it. All this is at 0 K, for perfectly ordered crystals, without zero-point energy, spin–orbit coupling, a Hubbard U or long-range dispersion forces. ABINIT's PAW files are the JTH set, which was made with PBE.", "caveats": ["With this program's PAW files, the formation energies of some oxides, nitrides and fluorides lay 0.04 to 0.07 eV per atom from another program's in tests."]}, "values": {"volume_Å3_per_atom": 16.93, "density_g_per_cm3": 6.97, "formation_energy_eV_per_atom": -1.021, "band_gap_eV": 2.33, "least_direct_gap_eV": 3.1, "magnetic_order": "none"}, "structure": {"cell": {"a": 6.339, "b": 4.453, "c": 8.402, "beta": 92.22}, "sites": [["Hg", "4g", 0.3077, 0.0607, 0.0239], ["S", "2e", 0, 0.4356, 0.25], ["O", "4g", 0.0032, 0.2329, 0.1054], ["O", "4g", 0.1948, 0.3893, 0.7598]], "relaxed_in": "r²SCAN", "starting_structure": "a measured one from the Crystallography Open Database", "before_relaxation": {"space_group": "P2/c", "cell": {"a": 6.277, "b": 4.429, "c": 8.36, "beta": 91.7}, "sites": [["Hg", "4g", 0.3068, 0.0529, 0.0203], ["S", "2e", 0, 0.4326, 0.25], ["O", "4g", 0.0038, 0.228, 0.1058], ["O", "4g", 0.1943, 0.3901, 0.7586]]}}, "measured": ["Measured at 295 K: a = 6.277 Å, b = 4.429 Å, c = 8.360 Å and β = 91.70° (Weil, Acta Crystallographica E, 2014; COD 2239823). The relaxed volume is 2.0% larger. In the measured cell, the relaxed fractional coordinates put every atom within 0.05 Å of its measured place."], "notes_on_the_results": {"notes": ["Relaxed Hg₂SO₄: space group P2/c, 14 atoms in the primitive cell, 16.93 Å³ per atom, 6.97 g/cm³", "Neighbours: Hg has 3 O (1 at 2.21, 1 at 2.57 and 1 at 2.73 Å) and 1 Hg at 2.54 Å [HgO₃, with angles of 69, 76 and 82°; 1 more O at 2.93 Å]. S has 4 O (2 at 1.46 and 2 at 1.51 Å). O1 has 1 S at 1.51 Å and 2 Hg at 2.21 and 2.57 Å. O2 has 1 S at 1.46 Å and 1 Hg at 2.73 Å (S–O–Hg 122°).", "The strongest bonds, judged by their lengths, form chains, and the shortest contact between those is Hg–O at 2.57 Å.", "Formation energy: −1.021 eV per atom, from solid Hg (space group R-3m), orthorhombic S₈ (space group Fddd) and O₂ molecules.", "Magnetism: no moments survive from a start with parallel spins.", "Band gap (r²SCAN): 2.33 eV, indirect, from the zone-boundary point k = (0.5, 0.5, 0) to the zone-boundary point k = (0.5, 0, 0). The least direct gap is 3.10 eV, at a point near k = (0.5, 0.1, 0). Here k is in the reciprocal axes of the conventional cell."]}, "run_times": {"this_calculation": ["ABINIT, r²SCAN single point (14 atoms, 24 k-points, spin-polarised, light settings): 3.8 min on 16 vCPUs (Intel Xeon).", "The learned potential PET-OMat, finite-difference Hessian to precondition DFT's relaxation, 2 runs (14 atoms): 10 to 11 s each on 4 vCPUs (AMD EPYC).", "ABINIT, r²SCAN relaxation, 2 runs (14 atoms): 7.6 min (90 k-points, 3 steps) and 11 min (24 k-points, 5 steps) on 16 vCPUs.", "ABINIT, r²SCAN single point with band energies (14 atoms, 48 k-points, bands at 122 k-points): 5.1 min on 16 vCPUs (Intel Xeon).", "Together these used 7.3 vCPU-hours."]}}